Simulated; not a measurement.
{"formula": "Ca2InNbO6", "space_group": "P2_1/c", "property": "relaxed structure and ground state", "method": {"name": "PBE+D3", "program": "dft", "in_general": "The crystal is relaxed with density functional theory in a plane-wave PAW code, using PBE+D3, with spin. That is PBE, a GGA functional, with the D3(BJ) correction for dispersion forces. DFT starts from a learned potential's guess (PET-MAD or PET-OMat) where that lies near the starting structure, and from the starting structure too where the guess goes far. A few collinear magnetic orders are tried wherever a moment survives, and the relaxation keeps the starting symmetry unless such an order lowers it. All this is at 0 K, for perfectly ordered crystals, without zero-point energy, spin–orbit coupling or a Hubbard U."}, "values": {"volume_Å3_per_atom": 12.55, "density_g_per_cm3": 5.08, "formation_energy_eV_per_atom": -2.698, "band_gap_eV": 3.48, "least_direct_gap_eV": 3.66, "magnetic_order": "none"}, "structure": {"cell": {"a": 5.516, "b": 5.736, "c": 9.673, "beta": 124.94}, "sites": [["Ca", "4e", 0.2619, -0.0559, 0.7472], ["In", "2a", 0, 0, 0], ["Nb", "2d", 0.5, 0, 0.5], ["O", "4e", 0.1524, -0.0422, 0.2614], ["O", "4e", 0.2594, 0.188, 0.5526], ["O", "4e", 0.378, 0.7115, 0.5614]], "relaxed_in": "PBE+D3", "starting_structure": "a measured one from the Crystallography Open Database", "before_relaxation": {"space_group": "P2_1/c", "cell": {"a": 5.528, "b": 5.711, "c": 9.666, "beta": 124.89}, "sites": [["Ca", "4e", 0.25, 0, 0.75], ["In", "2a", 0, 0, 0], ["Nb", "2d", 0.5, 0, 0.5], ["O", "4e", 0.1573, 0, 0.2613], ["O", "4e", 0.2613, 0.1867, 0.552], ["O", "4e", 0.3653, 0.7093, 0.552]]}}, "measured": ["The calculation began from the structure of COD 1533610 (Journal of Solid State Chemistry 177 979 2004)."], "notes_on_the_results": {"notes": ["Relaxed Ca₂InNbO₆: space group P2_1/c, 20 atoms in the primitive cell, 12.55 Å³ per atom, 5.08 g/cm³", "Neighbours: Ca has 8 O at 2.31 to 2.87 Å [1 more O at 3.33 Å]. In has 6 O (2 at 2.16, 2 at 2.17 and 2 at 2.18 Å) [InO₆ octahedron, angles 87 to 93°]. Nb has 6 O (2 at 1.99 and 4 at 2.00 Å) [NbO₆ octahedron]. O1 has 1 Nb at 2.00 Å, 1 In at 2.17 Å and 2 Ca at 2.31 and 2.41 Å. O2 has 1 Nb at 1.99 Å, 1 In at 2.16 Å and 3 Ca (1 at 2.34, 1 at 2.65 and 1 at 2.78 Å). O3 has 1 Nb at 2.00 Å, 1 In at 2.18 Å and 3 Ca (1 at 2.35, 1 at 2.60 and 1 at 2.87 Å). The shortest Ca–In distance is 3.22 Å, Ca–Nb 3.24 Å, Ca–Ca 3.87 Å and In–Nb 3.97 Å.", "DFT ends in this structure both from the starting structure and from a learned potential's guess.", "Formation energy: −2.698 eV per atom, from fcc Ca (space group Fm-3m), fcc In (space group Fm-3m, not its usual form), bcc Nb (space group Im-3m) and O₂ molecules.", "Magnetism: no moments survive from a start with parallel spins.", "Band gap (PBE+D3): 3.48 eV, indirect, from a point near k = (0.24, 0.32, −0.13) to Γ. The least direct gap is 3.66 eV, at Γ. Here k is in the reciprocal axes of the conventional cell."]}, "run_times": {"this_calculation": ["The learned potential PET-MAD, first guess at the structure, which DFT may not use (20 atoms): 15 s on 4 vCPUs (AMD EPYC).", "PBE+D3 single point, 3 runs (20 atoms): from 32 s (150 k-points) to 41 s (36 k-points, spin-polarised) on 4 vCPUs (Intel Xeon), summing to 1.9 min.", "PBE+D3 relaxation, 2 runs (20 atoms): 62 s (36 k-points, 5 steps) and 79 s (24 k-points, 8 steps) on 4 vCPUs (Intel Xeon).", "PBE+D3 single point with band energies (20 atoms, 36 k-points, bands at 92 k-points): 5 s on 16 vCPUs (AMD EPYC).", "PBE+D3 single point with band energies, 2 runs (20 atoms, 36 k-points): 15 s (bands at 27 k-points) and 20 s (bands at 17 k-points) on 4 vCPUs (Intel Xeon).", "s-dftd3, D3 dispersion energies at several volumes (20 atoms): 2 s on 4 vCPUs (AMD EPYC).", "Together these used 22 vCPU-minutes."]}}